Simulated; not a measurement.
{"formula": "GaBO3", "space_group": "R-3c", "property": "effective masses", "method": {"name": "r²SCAN without spin–orbit coupling or phonons, as the bare bands' conductivity masses, averaged over each edge's carriers at 300 K", "program": "The DFT code and BoltzTraP2 26.3.1", "known_error": "In our tests against HSE06 with spin–orbit coupling, r²SCAN's mean masses were 8% off for the electrons of 12 semiconductors and 13% off for the holes of nine, which were mostly too light."}, "notes": ["A carrier's mass is the harmonic mean over directions.", "The distance to the next band is the least at one k-point, among the states within 0.1 eV of the edge.", "The remaining notes are on the crystal's structure and ground state.", "The gap in r²SCAN is typically 20 to 30% too narrow, by our tests."], "values": {"electron_mass_mₑ": 0.59, "electron_masses_by_direction_mₑ": {"in the ab plane": 0.45, "along c": 1.5}, "electron_density_of_states_mass_mₑ": 0.66, "effective_density_of_conduction_states_at_300_K_per_cm3": 1.3e+19, "conduction_bottom_at": "Γ", "distance_to_the_next_conduction_band_eV": 2.19, "hole_mass_mₑ": 2.4, "hole_masses_by_direction_mₑ": {"in the ab plane": 2.1, "along c": 3.4}, "hole_density_of_states_mass_mₑ": 10, "effective_density_of_valence_states_at_300_K_per_cm3": 7.9e+20, "valence_top_at": "Γ", "distance_to_the_next_valence_band_eV": 0.0}, "structure": {"cell": {"a": 4.572, "c": 14.198}, "sites": [["Ga", "6b", 0, 0, 0], ["B", "6a", 0, 0, 0.25], ["O", "18e", 0.301, 0, 0.25]], "relaxed_in": "r²SCAN", "starting_structure": "a measured one from the Crystallography Open Database"}, "ground_state": {"method": "r²SCAN", "program": "dft", "energy_above_hull_meV_per_atom": 0, "magnetic_order": "none"}, "notes_on_the_results": {"notes": ["Two bands meet at the valence top."]}, "run_times": {"this_property": ["r²SCAN single point with band energies, 4 runs (10 atoms, 100 k-points): from 4 s (bands at 1 k-point) to 13 s (bands at 252 k-points) on 4 vCPUs (Intel Xeon), summing to 33 s.", "r²SCAN single point with band energies, 3 runs (10 atoms, 100 k-points): from 5 s (bands at 320 k-points) to 9 s (bands at 285 k-points) on 16 vCPUs (Intel Xeon), summing to 21 s.", "BoltzTraP2, band interpolation and Boltzmann transport (10 atoms, 4 bands, 704 irreducible k-points): 49 s on 4 vCPUs (AMD EPYC).", "Together these used 11 vCPU-minutes."]}}